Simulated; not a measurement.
{"formula": "BaCe(PO4)2", "space_group": "C2", "property": "refractive index and optical absorption", "method": {"name": "r²SCAN by independent particles, moved to HSE06's gap, without excitons, local fields, phonons or spin–orbit coupling", "program": "dft", "known_error": "In our tests on 54 crystals with direct gaps over 1.2 eV, it missed the refractive index measured below the gap by 3% on average, while Abbe numbers were about a quarter too high, and absorption near the edge was often only half the measured."}, "notes": ["Local fields, which are strong in a molecule or a molecular ion, would lower the index most along its bonds, and can halve the birefringence. r²SCAN misplaces the f levels of Ce, so the transitions from or to them are unreliable.", "The onsets share the error of HSE06's gap. In our three tests on gaps that end in an empty f level, HSE06 without spin–orbit coupling lay 0 to 1.1 eV above the measured optical gap.", "Coordinates of k are in the reciprocal axes of the conventional cell.", "The remaining notes are on the crystal's structure and ground state.", "The gap in r²SCAN is typically 20 to 30% too narrow, by our tests."], "caution": "Some of these results are doubtful; see the notes after them.", "structure": {"cell": {"a": 7.848, "b": 5.114, "c": 8.514, "beta": 92.97}, "sites": [["Ba", "2a", 0, 0, 0], ["Ce", "2b", 0, 0.0455, 0.5], ["P", "4c", 0.1091, 0.4838, 0.2708], ["O", "4c", 0.0496, 0.304, 0.7181], ["O", "4c", 0.0596, 0.7714, 0.299], ["O", "4c", 0.1801, 0.4546, 0.1098], ["O", "4c", 0.2272, 0.3864, 0.4109]], "relaxed_in": "r²SCAN", "starting_structure": "a calculated one from the Alexandria database"}, "values": {"refractive_index_at_long_wavelengths": 1.86, "electronic_permittivity": 3.46, "refractive_index_at_589_nm": 1.95, "refractive_index_at_589_nm_by_polarisation": {"nearly perpendicular to the bc plane": 1.87, "along b": 1.97, "at 7° from c": 2.0}, "birefringence_at_long_wavelengths": 0.107, "birefringence_at_589_nm": 0.125, "abbe_number": 10, "onset_of_direct_absorption_at_1_per_μm_eV": 3.1, "onset_above_band_gap_eV": 0.06, "onset_of_direct_absorption_at_10_per_μm_eV": 3.29, "direct_absorption_at_589_nm_per_μm": 0, "efficiency_of_an_ideal_solar_cell_0.5_μm_thick_by_direct_absorption_percent": 3.5}, "ground_state": {"method": "r²SCAN", "program": "dft", "energy_above_hull_meV_per_atom": 23, "magnetic_order": "none"}, "notes_on_the_results": {"notes": ["Every transition is moved up by 1.38 eV, which makes the least direct gap 3.06 eV, as in HSE06. The band gap in HSE06 is 3.04 eV, and without phonons nothing is absorbed between the two.", "The transition across r²SCAN's least direct gap, at the zone-boundary point k = (1, 0, 0), is forbidden or nearly so: its Kane energy 2|p|²/m is under 0.01 eV. No transition at that point up to 3.0 eV higher has a mean Kane energy of 1 eV.", "The polarisations' onsets lie close together: their spread, from where one reaches 1 per μm to where all do, is 0.03 eV.", "Up to 10 eV, the mean ε₂, smoothed by 0.1 eV, has peaks of 3.1 at 3.8 eV and 1.0 at 5.0 eV.", "Sunlight (AM1.5G) offers 1.7 mA/cm² above the band gap of 3.04 eV, of which a film 500 nm thick on a mirror, with no reflection at its front, absorbs 1.4. With only the radiative loss of a perfect absorber with that gap, a film's efficiency would be 3.5%.", "Spin–orbit coupling, which is left out, narrows the least direct gap by 0.12 eV, and may move the onsets by as much.", "The remaining notes are on the crystal's structure and ground state.", "The crystal lies 23 meV per atom above another structure of this formula, one built by analogy with a form of BaThP₂O₈, in space group C2/c."]}, "run_times": {"this_property": ["HSE06 single point with band energies (12 atoms, 64 k-points, bands at 5 k-points): 1.9 min on 16 vCPUs (Intel Xeon).", "r²SCAN single point with independent-particle optics (12 atoms, 96 k-points, 24-point k-mesh for the optics, 94 bands, k·p interpolation between the k-points): 56 s on 4 vCPUs (Intel Xeon).", "r²SCAN single point with independent-particle optics (12 atoms, 96 k-points, 1 k-point for the optics, 35 empty bands): 37 s on 4 vCPUs (Intel Xeon).", "Together these used 37 vCPU-minutes."]}}